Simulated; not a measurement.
{"formula": "RuAsP", "space_group": "Pmn2_1", "property": "point defect", "of": {"defect": "Ge on P's site"}, "method": {"name": "HSE06 supercell at one k-point, with the atoms held where r²SCAN left them after a search in PBEsol, and corrected for its size", "program": "VASP 6.6.1, with our DFT code for the band gap and the permittivities, our DFT code for the step to the valence-band top, and pydefect 0.10.1 for the correction", "known_error": "Only two deep acceptors' levels were checked, which were 0.06 and 0.13 eV deeper than measured. Any check of this hybrid's levels against measurement, here or in the notes, used r²SCAN's step from the supercell's highest filled level to the valence-band top. None was repeated with the hybrid's own step, which is used here. That step is calculated in our DFT code, and is taken to be the same in VASP."}, "notes": ["Charges from +1 to −1 were calculated, in a supercell of 48 atoms whose images lie 10.0 Å apart. There, at one mean-value k-point, away from Γ, VASP relaxed eight defect structures with PBEsol, and then, with r²SCAN, the best at each charge that the defect held. A relaxation stops, often at its first step in the second functional, once it is predicted to gain under 4 meV more in the first or 8 meV in the second, and that gain is counted. One that runs out of steps may have up to 50 meV left. The size correction (after Kumagai and Oba) uses a static permittivity of 28 to 34 by axis.", "Only the nearest neighbours are listed, so longer bonds may be left out."], "caution": "Some of these results are doubtful; see the notes after them.", "values": {"host_band_gap_eV": 1.0, "stable_charges": [0, -1], "transition_levels": [{"charges": "0/-1", "above_valence_band_eV": null, "below_conduction_band_eV": null}]}, "structure": {"cell": {"a": 2.946, "b": 6.063, "c": 5.273}, "sites": [["Ru", "2a", 0, 0.236, 0], ["As", "2a", 0, 0.6229, 0.1542], ["P", "2a", 0, 0.8838, 0.8204]], "relaxed_in": "r²SCAN", "starting_structure": "a calculated one from the Open Quantum Materials Database"}, "ground_state": {"method": "r²SCAN", "program": "our DFT code", "energy_above_hull_meV_per_atom": 6, "magnetic_order": "none"}, "notes_on_the_results": {"notes": ["VASP then ran HSE06 on three of the defect's structures and on the perfect cell, with the atoms held. Those are the states that were stable in r²SCAN or might become so, and the hybrid hasn't tested any other charge. The valence-band top is the perfect cell's highest level, moved by HSE06's own step from its k-point to the true top, and the gap of 1.0 eV is HSE06's by our DFT code. The step from the perfect cell's highest filled level to the valence-band top is 0.39 eV, by two HSE06 runs in our DFT code on r²SCAN's structures: the perfect supercell at its one k-point, and the crystal's own cell on a k-mesh. Having only one k-point shifts that level, usually downwards through the exact exchange, and counting the step from it cancels that error.", "A carrier is widely spread in the hybrid. In so small a cell its exchange with itself and the size correction then make its level too deep, so that isn't settled. In our tests such acceptors came out 0.15 to 0.35 eV deeper than measured.", "As the Fermi level rises through the gap, the defect's charge goes from 0 to −1. (0/−1) isn't settled, and came out 0.21 eV above the valence-band top and 0.79 eV below the conduction-band bottom. No positive state was found to be stable in the gap (though the crossing (+1/0) lies only 0.03 eV inside the valence band).", "Counting from the valence-band top, the study from r²SCAN's energies, in the same gap, has (0/−1) shallow, under 0.01 eV from the valence-band top by a hydrogen-like model.", "At a charge of −1, it has 3 Ru at 2.41 to 2.48 Å, 1 As at 2.41 Å and 2 P at 2.91 Å, where P had 3 Ru at 2.35 Å, 1 As at 2.37 Å and 2 P at 2.95 Å. At a charge of 0, with one unpaired electron and 50% of the atoms' spin on one Ge, two As and one Ru, it has 3 Ru at 2.42 to 2.45 Å, 1 As at 2.44 Å and 2 P at 2.91 Å, where P had 3 Ru at 2.35 Å, 1 As at 2.37 Å and 2 P at 2.95 Å.", "At a charge of 0 a carrier has a wide orbital, which in so small a cell gains up to 0.17 eV too much by exchange with itself, so it may be bound that much less.", "The remaining notes are on the crystal's structure and ground state.", "In r²SCAN, a gap as narrow as this crystal's is often half the real one, or less."]}, "run_times": {"this_property": ["Our DFT code, r²SCAN single point (6 atoms, 108 k-points): 7 s on 4 vCPUs (Intel Xeon).", "Our DFT code, HSE06 single point with band energies (6 atoms, 225 k-points, bands at 7 k-points): 1.9 min on 16 vCPUs (Intel Xeon).", "Our DFT code, r²SCAN single point with band energies (6 atoms, 250 k-points, bands at 4 k-points): 13 s on 4 vCPUs (Intel Xeon).", "Our DFT code, r²SCAN DFPT Γ-point phonons, permittivity and Born charges with their ground state (6 atoms, 240 k-points, further k-points of its own for the field's response): 24 s on 16 vCPUs (AMD EPYC).", "pydefect, finite-size charge corrections, 10 runs: 1 to 3 s each on 4 vCPUs (AMD EPYC), summing to 20 s.", "Our DFT code, HSE06 single point of the perfect supercell for the step to the valence-band top (48 atoms, 1 k-point): 27 s on 16 vCPUs (Intel Xeon).", "Our DFT code, HSE06 single point with band edges for the step to the valence-band top (6 atoms, 180 k-points): 40 s on 16 vCPUs (Intel Xeon).", "Its runs, timed or not, include those on the perfect crystal, and the semilocal search for the defect's structures."]}}